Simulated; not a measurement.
{"formula": "C14H26NiO6", "space_group": "P-1", "property": "orbital make-up of the electronic states", "method": {"name": "r²SCAN+rVV10, with Löwdin's projections of the states", "program": "our DFT code", "known_error": "In our tests on 61 crystals, our DFT code and VASP agreed within 0.05 eV on a centre and 1 point on a share nine times in ten, but another choice of orbitals often changes a share by 10 to 60% of itself, and typically moves a centre by 0.1 eV, or by 0.3 for an early metal's d and 0.7 for a metal's p."}, "notes": ["Our DFT code projects the states on free atoms' orbitals, made orthogonal by Löwdin's method, and our own script averages over energy, so counts and shares are approximate.", "A shell's centre is the mean energy of the middle 80% of its filled states, over all its element's atoms, and its marks are the means around their 10% and 90% points. Its count includes its share of the bonds, so a formally empty shell has one too.", "What a shell has below the lowest energy that is counted, as in the 2s bands of N, O and F, is left out, so its count can be short.", "Energies are from the valence-band top, and states are counted down to −12 eV. A shell may have gaps between its marks, so its centre is a mean and needn't be a level. Weight in a distant band can pull a mark far out, and the centre too.", "The shares of the highest filled and the lowest empty state are means over any states that are degenerate with them. Those within 0.3 eV can differ, since a flatter band nearby can outweigh that state.", "The rest of the states lies in shells that aren't named, such as most elements' outer s, or in no orbital, as between the atoms. Most metals' empty p shells aren't projected on, so their neighbours' counts and shares take in part of that weight.", "The remaining notes are on the crystal's structure and ground state.", "Without a U, the gap in r²SCAN+rVV10 of a compound with moments on an open d shell can be several times too narrow.", "r²SCAN+rVV10 can choose the wrong magnetic order, or give one to a crystal that really has none."], "caution": "The crystal's structure or ground state is in some doubt; see the notes after the results.", "values": {"filled_shells": {"Ni 3d": {"electrons_per_atom": 8.2, "centre_eV": -1.53, "lower_mark_eV": -4.5, "upper_mark_eV": -0.4}, "H 1s": {"electrons_per_atom": 0.6, "centre_eV": -5.86, "lower_mark_eV": -9.9, "upper_mark_eV": -3.6}, "C 2p": {"electrons_per_atom": 2.8, "centre_eV": -5.68, "lower_mark_eV": -8.5, "upper_mark_eV": -2.5}, "O 2p": {"electrons_per_atom": 4.7, "centre_eV": -4.74, "lower_mark_eV": -8.6, "upper_mark_eV": -1.4}}, "shares_within_0.3_eV_of_the_valence_band_top_percent": {"O 2p": 48, "Ni 3d": 37, "C 2p": 11, "H 1s": 1, "the rest": 4}, "shares_within_0.3_eV_of_the_conduction_band_bottom_percent": {"C 2p": 58, "O 2p": 26, "H 1s": 10, "Ni 3d": 2, "the rest": 4}, "shares_of_the_highest_filled_state_percent": {"O 2p": 49, "Ni 3d": 36, "C 2p": 11, "H 1s": 1, "the rest": 3}, "shares_of_the_lowest_empty_state_percent": {"C 2p": 59, "O 2p": 28, "H 1s": 10, "the rest": 3}, "other_spins_edge_below_the_valence_band_top_eV": 0.34, "other_spins_edge_above_the_conduction_band_bottom_eV": 0.0, "top_and_bottom_have_opposite_spins": false}, "structure": {"cell": {"a": 5.2, "b": 8.632, "c": 9.044, "alpha": 74.99, "beta": 81.15, "gamma": 76.64}, "sites": [["Ni", "1a", 0, 0, 0], ["H", "2i", 0.0212, 0.5308, 0.3266], ["H", "2i", 0.2149, 0.798, 0.493], ["H", "2i", 0.1817, 0.1874, 0.2649], ["H", "2i", 0.2047, 0.5692, 0.8147], ["H", "2i", 0.2526, 0.5874, 0.4937], ["H", "2i", 0.2277, 0.9124, 0.6834], ["H", "2i", 0.2551, 0.4599, 1.0071], ["H", "2i", 0.3062, 0.1469, 0.4458], ["H", "2i", 0.3749, 0.3174, 0.2994], ["H", "2i", 0.4248, 0.0435, 0.7093], ["H", "2i", 0.4949, 0.7012, 0.3914], ["H", "2i", 0.497, 0.4186, 0.8578], ["H", "2i", 0.4989, 0.855, 0.9478], ["C", "2i", -0.003, 0.3491, 0.7504], ["C", "2i", 0.1378, 0.7604, 0.2818], ["C", "2i", 0.1532, 0.3176, 0.8721], ["C", "2i", 0.2822, 0.7065, 0.4242], ["C", "2i", 0.2825, 0.4505, 0.8874], ["C", "2i", 0.3503, 0.1909, 0.3218], ["C", "2i", 0.4011, 0.9162, 0.7358], ["O", "2i", 0.1526, 0.9016, 0.2], ["O", "2i", 0.1997, 0.1819, 0.9711], ["O", "2i", 0.3384, 0.8619, 0.8985]], "relaxed_in": "r²SCAN+rVV10", "starting_structure": "a measured one from the Crystallography Open Database"}, "ground_state": {"method": "r²SCAN+rVV10", "program": "our DFT code", "energy_above_hull_meV_per_atom": 116, "magnetic_order": "ferromagnetic", "kind_of_order_is_decided_in_this_method": false}, "notes_on_the_results": {"notes": ["The remaining notes are on the crystal's structure and ground state.", "Its volume ends 7% smaller than in the measured structure from which it began. The calculation leaves out thermal and zero-point expansion.", "The magnetic order is undecided, since the lowest states are too close to rank with confidence."]}, "run_times": {"this_property": ["Our DFT code, r²SCAN+rVV10 single point with density of states (47 atoms, 45 k-points, 539-point k-mesh for the density of states, spin-polarised): 99 s on 16 vCPUs (AMD EPYC)."]}}